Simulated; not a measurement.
{"material": "Zn(0001) on W₂C(101) (ζ-Fe₂N structure)", "family": "metal films on conducting carbides and nitrides", "design": {"metal": "Zn(0001)", "substrate": "W2C(101)"}, "interface": "Zn(0001) on W₂C(101) (ζ-Fe₂N structure)", "metal_structure": "hcp", "model": "A clean film on a clean face, at 0 K. It is strained to a common cell with at least six of its atoms to a layer, and never to a smaller one or a multiple of that, even where the two lattices match, so it usually meets the face at many different sites. The work of adhesion is the work to part them, or twice the metal's surface energy if that is less. The contact angle follows from it by the Young–Dupré equation.", "method": "r²SCAN+rVV10 with PAW at 450 eV, in the DFT code. The learned potential PET-MAD searched for the face's reconstruction and the film's placing, and DFT relaxed the lowest that it found, with the ceramic's lower half held and the film's outer layers rigid. There is no dipole correction. Each material's crystal and surface energy, and an insulator's band edges, were calculated once beforehand, and aren't among this design's timed runs.", "check_against_measurements": {"summary": "The work of adhesion was compared with published wetting, mostly read at second hand (Samsonov 1980, Xiao 1996, Nicholas 1998, Frage 2002, and others). Nearly all is of liquid drops, whose works were divided by 0.78, the median ratio of the liquids' measured tensions to the calculated surface energies. Only six pairs on these crystals were scored, too few for a verdict. Changes between Ag, Cu, Co and Ni on TiN were 0.89 J/m² off, against 1.68 for predicting none. The one change of substrate was 2.7 J/m² off, against a single doubtful angle for Co on ZrN, so the least change is supported only for a change of metal. On TiN and TiC, Ag, Cu, Co and Sn came out 0.5 to 1.2 J/m² too high. Pairs that reacted in the laboratory or were disputed were left out, though some are allowed here, such as Co on TiC. The angle was not scored, and the height is unchecked. Those six are all on the rock salt structure. Two that were found later, Cu on Mo₂C and Ag on Ti₂SnC, were missed by 0.1 and 0.2 J/m². The second was calculated to wet fully, so its value is just twice silver's surface energy. The other structures are unchecked, as are films of Sb, Bi and compounds.", "properties": {"work of adhesion": {"bar": "missed, with an error in a change of 1.30 J/m² where at most 0.45 was allowed, on 4 independent changes where 8 were needed", "least_change_taken_as_resolved": "1.5 J/m²"}}}, "caution": "Some of these results are doubtful; see the notes after them.", "work_of_adhesion_J_per_m2": 1.15, "work_to_part_J_per_m2": 2.56, "work_to_part_before_sides_relax_J_per_m2": 4.14, "work_to_part_by_PET_MAD_J_per_m2": 2.42, "given_back_as_sides_relax_J_per_m2": {"film": 1.06, "ceramic": 0.51}, "contact_angle_degrees": 0, "metal_surface_energy_J_per_m2": 0.58, "ceramic_surface_energy_mean_of_both_faces_J_per_m2": 3.32, "first_layer_above_highest_ceramic_atom_angstrom": 1.77, "first_layer_to_nearest_ceramic_atom": {"Zn–W": {"least_angstrom": 2.63, "mean_angstrom": 2.74, "film_atoms": 14, "film_atoms_near_the_least": 14, "near_means_within_angstrom": 0.35}, "Zn–C": {"least_angstrom": 2.1, "mean_angstrom": 2.87, "film_atoms": 14, "film_atoms_near_the_least": 5, "near_means_within_angstrom": 0.35}}, "in_the_top_angstrom_of_a_cell_of_the_bare_face": "2 C and 4 W", "area_angstrom2": 85.1, "film_principal_strains": [0.0126, 0.0112], "angle_as_laid_between_film_shortest_in_plane_bond_and_face_shortest_repeat_degrees": 10.9, "k_mesh": [4, 2, 1], "crystals": ["W₂C is indexed in Pbcn, with a = 4.710 Å, b = 6.064 Å, c = 5.195 Å, as DFT relaxed it. It started from the Materials Project's entry mp-2034, which PET-MAD relaxed first."], "structure_relaxed_by_PET_MAD": {"cell_angstrom": [[-7.013, 0.0, 0.0], [0.0, -12.129, 0.0], [0.0, 0.0, 29.499]], "elements": ["W", "W", "W", "W", "C", "C", "C", "C", "W", "W", "W", "W", "W", "W", "W", "W", "C", "C", "C", "C", "W", "W", "W", "W", "W", "W", "W", "W", "C", "C", "C", "C", "W", "W", "W", "W", "W", "W", "W", "W", "C", "C", "C", "C", "W", "W", "W", "W", "W", "W", "W", "W", "C", "C", "C", "C", "W", "W", "W", "W", "W", "W", "W", "W", "C", "C", "C", "C", "W", "W", "W", "W", "Zn", "Zn", "Zn", "Zn", "Zn", "Zn", "Zn", "Zn", "Zn", "Zn", "Zn", "Zn", "Zn", "Zn", "Zn", "Zn", "Zn", "Zn", "Zn", "Zn", "Zn", "Zn", "Zn", "Zn", "Zn", "Zn", "Zn", "Zn", "Zn", "Zn", "Zn", "Zn", "Zn", "Zn", "Zn", "Zn", "Zn", "Zn", "Zn", "Zn", "Zn", "Zn", "Zn", "Zn", "Zn", "Zn", "Zn", "Zn", "Zn", "Zn", "Zn", "Zn", "Zn", "Zn", "Zn", "Zn"], "positions_angstrom": [[-6.372, -3.797, 5.741], [-6.372, -9.861, 5.741], [-6.339, -0.765, 5.764], [-6.339, -6.83, 5.764], [-1.356, -0.767, 5.712], [-1.356, -6.831, 5.712], [-4.879, -2.286, 5.5], [-4.879, -8.351, 5.5], [-3.344, -0.906, 6.175], [-3.344, -6.97, 6.175], [-3.362, -3.673, 6.168], [-3.362, -9.738, 6.168], [-1.201, -2.298, 7.194], [-1.201, -8.362, 7.194], [-1.197, -5.322, 7.227], [-1.197, -11.386, 7.227], [-3.292, -5.315, 7.456], [-3.292, -11.38, 7.456], [-1.377, -3.821, 5.686], [-1.377, -9.886, 5.686], [-5.376, -5.303, 7.699], [-5.376, -11.367, 7.699], [-5.358, -2.315, 7.8], [-5.358, -8.379, 7.8], [-3.115, -3.803, 8.934], [-3.115, -9.867, 8.934], [-3.112, -0.756, 8.939], [-3.112, -6.82, 8.939], [-1.658, -2.296, 9.224], [-1.658, -8.361, 9.224], [-5.175, -0.734, 9.216], [-5.175, -6.798, 9.216], [-0.227, -0.745, 9.477], [-0.227, -6.809, 9.477], [-0.185, -3.777, 9.523], [-0.185, -9.842, 9.523], [-5.071, -2.303, 10.652], [-5.07, -8.362, 10.663], [-5.012, -5.341, 10.728], [-5.006, -11.403, 10.736], [-0.091, -5.336, 10.965], [-0.089, -11.395, 10.959], [-3.599, -3.776, 10.981], [-3.599, -9.834, 10.989], [-2.178, -5.32, 11.251], [-2.174, -11.376, 11.256], [-2.124, -2.289, 11.29], [-2.127, -8.348, 11.284], [-6.999, -3.789, 12.406], [-6.97, -9.849, 12.405], [-6.949, -0.744, 12.49], [-6.947, -6.813, 12.498], [-2.027, -0.757, 12.748], [-2.024, -6.805, 12.752], [-5.535, -2.294, 12.729], [-5.538, -8.353, 12.774], [-4.124, -0.739, 12.928], [-4.122, -6.816, 12.95], [-4.055, -3.777, 13.021], [-4.072, -9.837, 13.028], [-1.826, -2.365, 14.116], [-1.82, -8.44, 14.084], [-1.918, -5.251, 14.178], [-1.917, -11.286, 14.116], [-0.436, -3.848, 14.608], [-0.372, -9.92, 14.555], [-3.957, -5.332, 14.456], [-3.948, -11.387, 14.5], [-5.964, -5.333, 14.672], [-5.966, -11.456, 14.72], [-6.071, -2.312, 14.737], [-6.067, -8.326, 14.824], [-7.904, -6.834, 16.121], [-5.632, -6.342, 17.138], [-9.445, -5.149, 17.096], [-8.317, -9.343, 16.637], [-5.48, -8.888, 17.385], [-10.625, -7.074, 15.75], [-7.937, -12.826, 16.06], [-6.602, -11.139, 17.342], [-10.744, -9.665, 15.75], [-8.982, -14.8, 17.136], [-5.635, -13.405, 17.138], [-3.6, -13.076, 15.702], [-6.099, -15.962, 17.071], [-3.85, -15.701, 15.732], [-8.48, -8.379, 19.228], [-5.962, -7.455, 19.461], [-10.508, -6.84, 18.627], [-8.992, -11.002, 18.531], [-6.441, -10.045, 19.535], [-3.848, -9.31, 19.361], [-9.462, -13.442, 19.31], [-6.977, -12.66, 19.394], [-4.414, -11.81, 18.869], [-9.975, -16.112, 19.301], [-7.445, -15.286, 19.253], [-4.916, -14.41, 19.364], [-7.991, -5.821, 19.153], [-5.4, -17.028, 19.354], [-7.449, -7.187, 21.628], [-4.944, -6.32, 21.628], [-9.452, -5.454, 21.628], [-7.95, -9.786, 21.628], [-5.445, -8.92, 21.628], [-9.953, -8.053, 21.628], [-8.451, -12.385, 21.628], [-5.946, -11.519, 21.628], [-10.454, -10.652, 21.628], [-8.952, -14.984, 21.628], [-6.447, -14.118, 21.628], [-3.943, -13.251, 21.628], [-6.948, -16.717, 21.628], [-4.444, -15.85, 21.628], [-8.451, -8.342, 23.999], [-5.946, -7.476, 23.999], [-10.454, -6.609, 23.999], [-8.952, -10.941, 23.999], [-6.447, -10.075, 23.999], [-3.943, -9.208, 23.999], [-9.452, -13.54, 23.999], [-6.948, -12.674, 23.999], [-4.444, -11.807, 23.999], [-9.953, -16.139, 23.999], [-7.449, -15.273, 23.999], [-4.944, -14.406, 23.999], [-7.95, -5.743, 23.999], [-5.445, -17.005, 23.999]]}, "structure_relaxed_by_DFT": {"cell_angstrom": [[-7.013, 0.0, 0.0], [0.0, -12.129, 0.0], [0.0, 0.0, 29.499]], "elements": ["W", "W", "W", "W", "C", "C", "C", "C", "W", "W", "W", "W", "W", "W", "W", "W", "C", "C", "C", "C", "W", "W", "W", "W", "W", "W", "W", "W", "C", "C", "C", "C", "W", "W", "W", "W", "W", "W", "W", "W", "C", "C", "C", "C", "W", "W", "W", "W", "W", "W", "W", "W", "C", "C", "C", "C", "W", "W", "W", "W", "W", "W", "W", "W", "C", "C", "C", "C", "W", "W", "W", "W", "Zn", "Zn", "Zn", "Zn", "Zn", "Zn", "Zn", "Zn", "Zn", "Zn", "Zn", "Zn", "Zn", "Zn", "Zn", "Zn", "Zn", "Zn", "Zn", "Zn", "Zn", "Zn", "Zn", "Zn", "Zn", "Zn", "Zn", "Zn", "Zn", "Zn", "Zn", "Zn", "Zn", "Zn", "Zn", "Zn", "Zn", "Zn", "Zn", "Zn", "Zn", "Zn", "Zn", "Zn", "Zn", "Zn", "Zn", "Zn", "Zn", "Zn", "Zn", "Zn", "Zn", "Zn", "Zn", "Zn"], "positions_angstrom": [[-6.372, -3.797, 5.741], [-6.372, -9.861, 5.741], [-6.339, -0.765, 5.764], [-6.339, -6.83, 5.764], [-1.356, -0.767, 5.712], [-1.356, -6.831, 5.712], [-4.879, -2.286, 5.5], [-4.879, -8.351, 5.5], [-3.344, -0.906, 6.175], [-3.344, -6.97, 6.175], [-3.362, -3.673, 6.168], [-3.362, -9.738, 6.168], [-1.201, -2.298, 7.194], [-1.201, -8.362, 7.194], [-1.197, -5.322, 7.227], [-1.197, -11.386, 7.227], [-3.292, -5.315, 7.456], [-3.292, -11.38, 7.456], [-1.377, -3.821, 5.686], [-1.377, -9.886, 5.686], [-5.376, -5.303, 7.699], [-5.376, -11.367, 7.699], [-5.358, -2.315, 7.8], [-5.358, -8.379, 7.8], [-3.115, -3.803, 8.934], [-3.115, -9.867, 8.934], [-3.112, -0.756, 8.939], [-3.112, -6.82, 8.939], [-1.658, -2.296, 9.224], [-1.658, -8.361, 9.224], [-5.175, -0.734, 9.216], [-5.175, -6.798, 9.216], [-0.227, -0.745, 9.477], [-0.227, -6.809, 9.477], [-0.185, -3.777, 9.523], [-0.185, -9.842, 9.523], [-5.048, -2.304, 10.66], [-5.044, -8.359, 10.662], [-4.994, -5.343, 10.732], [-4.99, -11.404, 10.73], [-0.071, -5.323, 10.958], [-0.07, -11.387, 10.952], [-3.582, -3.772, 10.995], [-3.58, -9.836, 10.996], [-2.156, -5.312, 11.236], [-2.152, -11.374, 11.243], [-2.119, -2.267, 11.276], [-2.128, -8.327, 11.276], [-6.995, -3.76, 12.403], [-6.964, -9.83, 12.396], [-6.937, -0.716, 12.479], [-6.93, -6.782, 12.485], [-2.004, -0.732, 12.733], [-2.001, -6.781, 12.734], [-5.522, -2.27, 12.723], [-5.518, -8.337, 12.741], [-4.109, -0.699, 12.919], [-4.104, -6.786, 12.938], [-4.036, -3.743, 13.021], [-4.056, -9.83, 13.015], [-1.828, -2.32, 14.114], [-1.815, -8.399, 14.085], [-1.901, -5.254, 14.16], [-1.895, -11.274, 14.108], [-0.424, -3.818, 14.525], [-0.357, -9.881, 14.493], [-3.921, -5.321, 14.458], [-3.913, -11.386, 14.498], [-5.94, -5.296, 14.61], [-5.944, -11.414, 14.65], [-6.048, -2.302, 14.725], [-6.008, -8.337, 14.769], [-7.817, -6.822, 16.082], [-5.543, -6.292, 17.092], [-9.467, -5.234, 17.049], [-8.275, -9.365, 16.608], [-5.538, -8.842, 17.305], [-10.59, -7.108, 15.742], [-7.903, -12.801, 16.036], [-6.516, -11.134, 17.26], [-10.714, -9.665, 15.752], [-8.772, -14.93, 17.006], [-5.59, -13.397, 17.107], [-3.551, -13.06, 15.72], [-6.128, -15.939, 17.049], [-3.838, -15.646, 15.755], [-8.502, -8.349, 19.168], [-5.999, -7.451, 19.358], [-10.527, -6.712, 18.828], [-8.948, -10.96, 18.628], [-6.47, -10.023, 19.416], [-3.87, -9.298, 19.205], [-9.464, -13.48, 19.131], [-7.002, -12.675, 19.268], [-4.422, -11.821, 18.983], [-9.993, -16.096, 19.174], [-7.456, -15.294, 19.203], [-4.938, -14.425, 19.286], [-7.963, -5.799, 19.071], [-5.436, -17.017, 19.285], [-7.473, -7.18, 21.47], [-4.968, -6.314, 21.47], [-9.476, -5.447, 21.47], [-7.974, -9.779, 21.47], [-5.469, -8.913, 21.47], [-9.977, -8.046, 21.47], [-8.475, -12.378, 21.47], [-5.97, -11.512, 21.47], [-10.478, -10.646, 21.47], [-8.976, -14.977, 21.47], [-6.471, -14.111, 21.47], [-3.967, -13.244, 21.47], [-6.972, -16.71, 21.47], [-4.468, -15.844, 21.47], [-8.475, -8.335, 23.84], [-5.97, -7.469, 23.84], [-10.478, -6.602, 23.84], [-8.976, -10.934, 23.84], [-6.471, -10.068, 23.84], [-3.967, -9.202, 23.84], [-9.476, -13.533, 23.84], [-6.972, -12.667, 23.84], [-4.468, -11.8, 23.84], [-9.977, -16.132, 23.84], [-7.473, -15.266, 23.84], [-4.968, -14.4, 23.84], [-7.974, -5.736, 23.84], [-5.469, -16.999, 23.84]]}, "work_of_adhesion_is_capped": "The calculated work to part is larger than the metal's own work of cohesion, so the work of adhesion is the latter. The work to part is the interface's, and a margin of under about 0.1 J/m² doesn't settle which would break first.", "notes_on_the_results": {"warnings": ["The first layer's atoms have moved sideways against one another by 0.6 Å in rms, so that layer has turned or rearranged under the rest of the film, and the results are for that structure. In PET-MAD this placing takes 2.42 J/m² to part, against a median of 2.32 for all 16."]}, "run_times": ["search of a film's placings with PET-MAD (128 atoms): 164 s on 16 vCPUs (AMD EPYC).", "r²SCAN+rVV10 relaxation of a slab, 6 runs (56 to 128 atoms): 33 to 752 s each on 16 vCPUs (AMD EPYC, Intel Xeon)."]}